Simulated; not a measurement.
{"material": "amorphous SiO₂/largely crystalline HfO₂ with an oxide layer of 75% Al and 25% Ho", "family": "dipole layers between amorphous silica and largely crystalline hafnia", "design": {"dopant": "Al", "codopant": "Ho", "share": 25}, "added_cations_1e14_per_cm2": {"Al": 5.44, "Ho": 1.81}, "method": "Learned potentials made this structure. NEP89 quenched the two films, and PET-MAD relaxed them, and then, with every mass set to 25 u, melted the middle of the stack at 5000 K, held it at 3200 K for 4.5 ps, cooled it to 1400 K in 9 ps and then to 100 K, and relaxed it. r²SCAN in our DFT code at 500 eV (PAW, Γ point, dipole correction) then relaxed it for up to 12 steps, towards 0.12 eV/Å. Atoms tagged 0 stayed where the potentials put them, and those tagged 2 moved as one body. The undoped stacks' and crystalline oxides' values were calculated beforehand in our DFT code, with the same PAW files. A threshold shift is the vacuum step of a blank, which is the same stack with a layer of HfO₂, less this stack's. The learned potential is poor for open 4f shells, so it melted Y in place of Ho, and only the DFT relaxation tells the two apart. There Ho is trivalent, with its 4f electrons held in the core, so their levels are left out of the gap.", "check_against_measurements": "This method missed its check: for six elements, differences between mean shifts were 0.32 V off, where 0.25 was allowed and predicting no change gives 0.44. That supports a large change's direction, and not its size. The other quantities are unchecked. Measured with Al alone, in other stacks: +40 mV for each 10¹⁴/cm² (Suarez-Segovia et al., IEEE Electron Device Letters), and +0.12 V for 0.56 nm of its oxide (Zheng et al., IEEE Transactions on Electron Devices, 2022). No measured shift was compared for Ho.", "limits": "There is no silicon channel, gate metal or fixed charge, and the layer was put at the interface by hand. The potentials have no explicit long-range electrostatics. PET-MAD's energies favour large dipoles more than r²SCAN's do, so it probably exaggerates differences between layers. The slab's free faces can set its gap. The melt's height is fixed by an assumed volume for each oxide, which the added thickness mostly repeats.", "note": "This is one small glass. Its step scatters from glass to glass by 0.6 to 1.2 V, depending on the layer, so only the mean of many is a prediction. A state's shares are as our DFT code divides it among the atoms, and another division would give other shares.", "caution": "Some of these results are doubtful; see the notes after them.", "zero_of_the_shifts": "The blank only adds HfO₂ to HfO₂, which should shift nothing, yet its vacuum step lies 0.26 ± 0.05 V from that of the stack with no layer, for an unknown cause. So the zero of these shifts is unsure by about that much, and those from the blank were mostly more negative than the measured ones.", "threshold_shift_of_all_cells_V": {"mean": 0.084, "standard_error": 0.072, "cells": 127, "mean_from_the_stack_with_no_layer": 0.348}, "r2SCAN": {"vacuum_step_hafnia_less_silica_eV": -0.628, "slab_gap_eV": 4.101, "highest_filled_state_shares": {"O": 0.96, "Si": 0.0, "Hf": 0.03, "Al": 0.01, "Ho": 0.0}, "lowest_empty_state_shares": {"O": 0.48, "Si": 0.03, "Hf": 0.44, "Al": 0.03, "Ho": 0.01}, "threshold_shift_V": -1.016, "largest_force_left_eV_per_angstrom": 0.112, "dopants": {"Al": {"effective_coordination_number": 4.08, "oxygen_bond_angstrom": 1.797, "share_of_its_oxygens_on_Si": 0.16, "share_of_its_oxygens_on_Hf": 0.63}, "Ho": {"effective_coordination_number": 4.57, "oxygen_bond_angstrom": 2.208, "share_of_its_oxygens_on_Si": 0.25, "share_of_its_oxygens_on_Hf": 0.5}}, "Si_O_Si_bridges": 46, "oxygens_on_one_Si": 4, "O_O_bonds": 0}, "structure_from_the_learned_potentials": {"cell_angstrom": [10.5, 10.5, 29.0], "elements": "O Si Si O O Si Si O O Si O O Si O O O O O Si O O O O O O O O O Si O O Si O O O Si Si O O O Si O O O Si O O Si O O Si Si Si O Si O O O O Si O O Si Si Si O Si Si O O O O O O Hf O Hf Hf O O O O Hf Hf O Hf O O O O O O Hf Hf O O Hf Hf O O Hf O O Hf Hf O O O O Hf Hf O O Hf O O Hf O O O O O Hf O O Hf O Hf O Hf O O O O Hf O O O Hf O O O O Hf Al Ho O O O O O O O Al O O Al Al Al Al O O O Ho", "tags": "01110100000101101000111101010101000000001111011110100011100101011101100111221122212122111222121122112212222111121121112212121211122222121122112111111111111111111111", "positions_angstrom": [[0.079, 10.281, 7.848], [8.0, 3.13, 12.684], [7.158, 5.727, 11.123], [0.609, 3.429, 9.953], [1.404, 2.57, 7.645], [6.938, 3.458, 9.24], [5.028, 10.358, 7.213], [2.867, 2.865, 5.534], [10.083, 4.404, 7.868], [9.795, 4.608, 6.257], [2.537, 8.238, 8.617], [8.414, 3.057, 9.715], [1.362, 2.436, 6.023], [9.364, 8.975, 12.101], [4.862, 0.53, 11.214], [9.0, 10.304, 5.689], [8.081, 7.034, 10.899], [5.268, 10.115, 8.792], [1.043, 3.939, 8.444], [8.203, 4.44, 5.906], [8.832, 9.147, 9.482], [5.724, 6.282, 11.729], [2.043, 2.074, 13.527], [0.877, 8.752, 10.519], [4.459, 1.349, 6.909], [1.362, 9.692, 13.05], [0.972, 0.906, 5.633], [4.59, 8.334, 10.507], [0.024, 10.211, 6.211], [1.862, 4.564, 12.353], [4.045, 9.175, 6.68], [5.303, 2.104, 11.4], [6.815, 3.069, 7.689], [0.403, 8.743, 5.69], [2.076, 5.134, 8.05], [9.358, 0.05, 8.901], [3.682, 5.298, 8.272], [0.218, 3.483, 5.496], [10.279, 6.094, 5.807], [7.656, 1.917, 5.57], [4.435, 6.781, 10.883], [0.769, 7.115, 12.621], [7.756, 4.689, 12.189], [4.069, 2.94, 12.046], [0.621, 7.326, 6.43], [4.034, 5.632, 9.82], [6.707, 2.243, 12.199], [5.404, 9.75, 10.368], [6.861, 9.425, 11.027], [2.228, 7.192, 6.219], [0.492, 8.712, 12.132], [4.264, 2.882, 6.381], [7.805, 0.562, 6.435], [8.265, 0.832, 7.98], [9.776, 2.581, 10.434], [5.688, 2.69, 9.93], [6.844, 5.04, 9.677], [6.435, 10.212, 6.43], [4.238, 3.925, 7.638], [1.689, 6.063, 11.774], [4.31, 6.599, 7.518], [1.298, 6.285, 10.209], [3.308, 7.849, 7.228], [2.861, 3.385, 13.094], [1.166, 7.693, 9.318], [9.922, 1.005, 10.072], [7.058, 3.302, 6.118], [8.28, 8.647, 10.924], [3.22, 6.727, 11.993], [5.545, 3.432, 5.501], [0.199, 7.421, 8.014], [2.566, 6.661, 15.767], [9.811, 7.374, 19.725], [7.387, 5.958, 18.442], [4.189, 3.833, 21.978], [0.307, 3.836, 23.452], [5.564, 9.181, 18.992], [3.195, 6.953, 17.77], [5.604, 5.588, 21.495], [3.075, 5.583, 21.69], [2.749, 0.332, 23.501], [1.386, 1.745, 17.401], [6.853, 2.082, 23.078], [0.633, 5.427, 19.434], [8.326, 5.584, 21.69], [6.854, 9.082, 23.078], [0.554, 0.193, 15.469], [9.682, 0.328, 19.842], [9.787, 5.481, 17.665], [7.998, 7.332, 23.502], [5.558, 3.836, 23.45], [5.602, 2.086, 21.493], [0.743, 5.484, 16.123], [1.604, 9.081, 23.08], [8.679, 0.981, 16.23], [9.511, 2.27, 18.031], [1.603, 5.582, 23.081], [4.19, 7.334, 21.979], [10.488, 7.44, 16.133], [9.561, 4.005, 19.858], [1.603, 2.082, 23.078], [0.308, 0.336, 23.452], [4.19, 2.262, 17.699], [9.441, 3.833, 21.978], [9.44, 7.335, 21.978], [0.307, 7.338, 23.454], [0.353, 2.087, 21.495], [1.76, 0.309, 19.427], [9.989, 9.279, 17.772], [8.77, 7.403, 17.719], [5.611, 5.469, 19.394], [3.076, 9.082, 21.69], [4.86, 10.156, 17.319], [8.286, 4.035, 18.177], [7.999, 0.332, 23.501], [1.814, 5.36, 17.723], [8.495, 0.277, 18.202], [4.397, 3.891, 19.967], [2.748, 7.33, 23.503], [3.075, 2.085, 21.689], [7.518, 8.915, 18.591], [8.325, 9.084, 21.69], [3.017, 0.559, 17.712], [2.749, 3.832, 23.504], [1.886, 7.254, 19.388], [9.439, 0.334, 21.977], [4.346, 0.301, 19.74], [5.331, 2.165, 19.375], [6.797, 0.848, 18.928], [4.189, 0.334, 21.977], [5.557, 0.338, 23.451], [0.354, 5.588, 21.496], [8.326, 2.084, 21.688], [5.557, 7.336, 23.454], [0.782, 8.983, 19.434], [0.354, 9.086, 21.494], [2.071, 9.021, 17.472], [5.109, 7.757, 17.475], [6.854, 5.582, 23.08], [5.604, 9.086, 21.495], [4.618, 7.356, 19.789], [6.782, 3.666, 19.393], [7.999, 3.832, 23.503], [0.606, 2.086, 19.375], [0.61, 9.108, 16.362], [4.896, 3.864, 16.158], [8.103, 2.929, 14.238], [9.441, 2.717, 12.007], [1.599, 3.72, 19.679], [5.892, 1.192, 15.19], [3.553, 4.232, 14.317], [5.134, 8.597, 14.873], [0.171, 3.608, 15.763], [7.401, 1.981, 15.511], [3.191, 0.252, 15.403], [7.726, 7.696, 16.137], [6.043, 7.489, 15.982], [10.424, 1.896, 16.323], [1.846, 0.468, 14.232], [4.906, 10.281, 15.512], [5.55, 5.908, 15.344], [7.036, 3.312, 16.691], [4.43, 5.29, 17.788], [3.986, 6.662, 14.193]]}, "structure_after_r2SCAN": {"cell_angstrom": [10.5, 10.5, 29.0], "elements": "O Si Si O O Si Si O O Si O O Si O O O O O Si O O O O O O O O O Si O O Si O O O Si Si O O O Si O O O Si O O Si O O Si Si Si O Si O O O O Si O O Si Si Si O Si Si O O O O O O Hf O Hf Hf O O O O Hf Hf O Hf O O O O O O Hf Hf O O Hf Hf O O Hf O O Hf Hf O O O O Hf Hf O O Hf O O Hf O O O O O Hf O O Hf O Hf O Hf O O O O Hf O O O Hf O O O O Hf Al Ho O O O O O O O Al O O Al Al Al Al O O O Ho", "tags": "01110100000101101000111101010101000000001111011110100011100101011101100111221122212122111222121122112212222111121121112212121211122222121122112111111111111111111111", "positions_angstrom": [[0.079, 10.281, 7.848], [7.955, 3.16, 12.648], [7.12, 5.742, 11.083], [0.59, 3.425, 9.945], [1.404, 2.57, 7.645], [6.917, 3.452, 9.241], [5.028, 10.358, 7.213], [2.867, 2.865, 5.534], [10.083, 4.404, 7.868], [9.795, 4.608, 6.257], [2.537, 8.238, 8.617], [8.395, 3.054, 9.71], [1.362, 2.436, 6.023], [9.308, 8.977, 12.069], [4.817, 0.544, 11.209], [9.0, 10.304, 5.689], [8.036, 7.046, 10.837], [5.268, 10.115, 8.792], [1.043, 3.939, 8.444], [8.203, 4.44, 5.906], [8.801, 9.152, 9.458], [5.694, 6.288, 11.7], [1.934, 2.156, 13.398], [0.843, 8.784, 10.492], [4.459, 1.349, 6.909], [1.273, 9.75, 13.004], [0.972, 0.906, 5.633], [4.564, 8.345, 10.492], [0.024, 10.211, 6.211], [1.799, 4.603, 12.263], [4.045, 9.175, 6.68], [5.252, 2.122, 11.376], [6.815, 3.069, 7.689], [0.403, 8.743, 5.69], [2.076, 5.134, 8.05], [9.358, 0.05, 8.901], [3.682, 5.298, 8.272], [0.218, 3.483, 5.496], [10.279, 6.094, 5.807], [7.656, 1.917, 5.57], [4.407, 6.795, 10.871], [0.73, 7.155, 12.59], [7.744, 4.713, 12.134], [4.019, 2.981, 11.991], [0.621, 7.326, 6.43], [4.008, 5.636, 9.817], [6.662, 2.275, 12.159], [5.37, 9.766, 10.37], [6.827, 9.442, 11.018], [2.228, 7.192, 6.219], [0.433, 8.746, 12.099], [4.264, 2.882, 6.381], [7.805, 0.562, 6.435], [8.265, 0.832, 7.98], [9.756, 2.582, 10.436], [5.653, 2.679, 9.897], [6.806, 5.038, 9.644], [6.435, 10.212, 6.43], [4.238, 3.925, 7.638], [1.637, 6.105, 11.73], [4.31, 6.599, 7.518], [1.249, 6.311, 10.173], [3.308, 7.849, 7.228], [2.794, 3.448, 13.018], [1.152, 7.721, 9.307], [9.911, 1.005, 10.073], [7.058, 3.302, 6.118], [8.233, 8.653, 10.894], [3.165, 6.769, 11.942], [5.545, 3.432, 5.501], [0.199, 7.421, 8.014], [2.348, 6.816, 15.652], [9.532, 7.596, 19.584], [7.129, 6.158, 18.278], [3.897, 4.068, 21.846], [0.016, 4.071, 23.321], [5.333, 9.402, 18.883], [2.94, 7.181, 17.694], [5.313, 5.823, 21.364], [2.783, 5.818, 21.558], [2.457, 0.567, 23.369], [1.123, 1.896, 17.284], [6.561, 2.317, 22.947], [0.35, 5.646, 19.312], [8.034, 5.819, 21.559], [6.562, 9.317, 22.947], [0.319, 0.371, 15.323], [9.41, 0.564, 19.72], [9.53, 5.675, 17.514], [7.706, 7.567, 23.371], [5.266, 4.071, 23.319], [5.31, 2.321, 21.361], [0.509, 5.69, 16.008], [1.312, 9.316, 22.948], [8.461, 1.123, 16.143], [9.261, 2.492, 17.897], [1.312, 5.817, 22.949], [3.899, 7.568, 21.848], [10.26, 7.647, 16.028], [9.262, 4.244, 19.726], [1.312, 2.317, 22.947], [0.016, 0.571, 23.32], [3.951, 2.459, 17.564], [9.149, 4.068, 21.847], [9.148, 7.57, 21.847], [0.015, 7.573, 23.323], [0.061, 2.322, 21.363], [1.496, 0.509, 19.328], [9.743, 9.499, 17.652], [8.526, 7.606, 17.577], [5.353, 5.693, 19.263], [2.784, 9.317, 21.559], [4.606, 10.322, 17.21], [8.033, 4.24, 18.039], [7.707, 0.567, 23.37], [1.555, 5.613, 17.627], [8.237, 0.473, 18.098], [4.135, 4.115, 19.832], [2.457, 7.565, 23.371], [2.783, 2.32, 21.558], [7.274, 9.11, 18.462], [8.034, 9.319, 21.559], [2.781, 0.755, 17.621], [2.458, 4.067, 23.372], [1.613, 7.474, 19.305], [9.148, 0.569, 21.846], [4.065, 0.532, 19.598], [5.078, 2.386, 19.253], [6.523, 1.013, 18.833], [3.897, 0.569, 21.846], [5.265, 0.572, 23.32], [0.063, 5.823, 21.364], [8.034, 2.319, 21.557], [5.265, 7.571, 23.322], [0.516, 9.195, 19.325], [0.062, 9.321, 21.363], [1.827, 9.21, 17.356], [4.9, 7.931, 17.384], [6.562, 5.817, 22.948], [5.312, 9.321, 21.364], [4.318, 7.573, 19.659], [6.512, 3.885, 19.235], [7.708, 4.067, 23.371], [0.341, 2.282, 19.251], [0.364, 9.316, 16.251], [4.686, 4.078, 16.106], [8.004, 3.017, 14.207], [9.401, 2.711, 12.005], [1.302, 3.935, 19.541], [5.717, 1.239, 15.039], [3.452, 4.326, 14.226], [4.862, 8.713, 14.781], [-0.014, 3.8, 15.643], [7.169, 2.088, 15.413], [2.967, 0.398, 15.332], [7.495, 7.933, 15.995], [5.822, 7.651, 15.897], [10.182, 2.087, 16.195], [1.66, 0.591, 14.146], [4.667, 10.403, 15.408], [5.367, 6.065, 15.261], [6.784, 3.437, 16.564], [4.167, 5.497, 17.668], [3.787, 6.801, 14.149]]}, "notes_on_the_results": {"known_limit": "Where our DFT code holds a lanthanide's 4f shell in the core, it uses pslibrary's PAW files with an added f projector. That projector was set by agreement with VASP, so a repeat in VASP isn't wholly independent. "}, "run_times": ["melt and quench of 2 cells with the learned potential PET-MAD, 64 runs (164 atoms): 3,241 to 6,886 s each on 4 vCPUs (AMD EPYC, Intel Xeon).", "r²SCAN relaxation in our DFT code, 128 runs (164 atoms): 120 to 968 s each on 16 vCPUs (AMD EPYC, Intel Xeon).", "HSE06 single point in our DFT code, 4 runs (164 atoms): 566 to 756 s each on 16 vCPUs (AMD EPYC, Intel Xeon)."]}